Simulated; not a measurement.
{"formula": "Ag25Bi3O18", "space_group": "P-3", "property": "point defect", "of": {"defect": "O vacancy", "site": ["O", "6g", 0.0756, 0.1715, 0.7032]}, "method": {"name": "HSE06 supercell at one k-point, with the atoms held where r²SCAN left them after a search in PBEsol, and corrected for its size", "program": "VASP 6.6.1, with our DFT code for the band gap and the permittivities, and pydefect 0.10.1 for the correction", "known_error": "Seven anion vacancies' levels were 0.5 eV from measured ones on average."}, "notes": ["The remaining notes are on the crystal's structure and ground state.", "r²SCAN puts Cu's and Ag's filled d levels too high, so such a compound's gap is typically 0.8 to 1.5 eV too narrow, and can close."], "caution": "Some of these results are doubtful; see the notes after them.", "values": {"host_band_gap_eV": 1.1, "stable_charges": null, "transition_levels": [{"charges": "+2/0", "above_valence_band_eV": null, "below_conduction_band_eV": null}]}, "structure": {"cell": {"a": 11.59, "c": 6.276}, "sites": [["Ag", "1a", 0, 0, 0], ["Ag", "3e", 0.5, 0, 0], ["Ag", "3f", 0.5, 0, 0.5], ["Ag", "6g", 0.0186, 0.2676, 0.1551], ["Ag", "6g", 0.0501, 0.7439, 0.3382], ["Ag", "6g", 0.234, 0.4831, 0.7465], ["Bi", "1b", 0, 0, 0.5], ["Bi", "2d", "1/3", "2/3", 0.2315], ["O", "6g", 0.0756, 0.1715, 0.7032], ["O", "6g", 0.1564, 0.4646, 0.0556], ["O", "6g", 0.1835, 0.6742, 0.4451]], "relaxed_in": "r²SCAN", "starting_structure": "a measured one from the Crystallography Open Database"}, "ground_state": {"method": "r²SCAN", "program": "our DFT code", "energy_above_hull_meV_per_atom": 0, "magnetic_order": "none"}, "notes_on_the_results": {"notes": ["From another starting structure this defect rearranged the whole cell, so a lower form exists, its energies are upper limits, and its levels may be wrong.", "Charges from +2 to −2 were calculated, in a supercell of 92 atoms whose images lie 11.6 Å apart. There, at one mean-value k-point, away from Γ, VASP relaxed 13 defect structures with PBEsol, and then, with r²SCAN, the best at each charge that the defect held. A relaxation stops, often at its first step in the second functional, once it is predicted to gain under 4 meV more in the first or 8 meV in the second, and that gain is counted. One that runs out of steps may have up to 50 meV left. The size correction (after Kumagai and Oba) uses a static permittivity taken as 14.0 to 14.9 by axis. In our DFT code's perturbation theory with r²SCAN a polar vibration is too near zero in frequency to fix the permittivity, and that vibration is taken as real and very soft. That functional gives this crystal a direct gap of only 0.43 eV, so the permittivity is a rough one, from a coarse k-mesh that avoids the points of high symmetry. Of three sites it is on the one that is lowest at a charge of 0, by 0.27 and 0.63 eV in PBEsol. Its other charges were started only there, and on another site its levels may differ.", "VASP then ran HSE06 on two of the defect's structures and on the perfect cell, with the atoms held. Those are the states that were stable in r²SCAN or might become so, and the hybrid hasn't tested any other charge. The valence-band top is the perfect cell's highest level, moved by r²SCAN's step from its k-point to the true top, and the gap of 1.1 eV is HSE06's by our DFT code. These values leave out spin–orbit coupling, which hardly changes the ground state's gap.", "As the Fermi level rises through the gap, the defect's charge seems to go from +2 to 0. (+2/0) isn't settled: at a charge of +1, its electron might trap itself in so polar a crystal, and no distortion that would trap it was calculated. Whatever that state's energy, the charges +2 and 0 cross 0.11 eV above the valence-band top and 0.99 eV below the conduction-band bottom. The charge of 0 may not be stable at all, since the state at a charge of +1 may lie lower. No negative state was found to be stable in the gap.", "Counting from the valence-band top, the study from r²SCAN's energies, in the same gap, has (+2/0) unsettled at 0.51 eV. Not all of that study's levels are settled.", "At a charge of 0, its 3 nearest Ag (at first 2.13 to 2.54 Å away) move by up to 0.2 Å inwards, and its nearest Bi (at first 2.15 Å away) moves about 0.1 Å inwards. At a charge of +2, its 3 nearest Ag (at first 2.13 to 2.54 Å away) move by up to 0.1 Å outwards and 0.1 Å inwards, and its nearest Bi (at first 2.15 Å away) moves about 0.25 Å inwards.", "The remaining notes are on the crystal's structure and ground state.", "The ground state's band edges weren't searched for again with spin–orbit coupling, so its gap with that may be too wide."]}, "run_times": {"this_property": ["Our DFT code, r²SCAN single point (46 atoms, 16 k-points): 36 s on 4 vCPUs (Intel Xeon 6975P-C).", "Our DFT code, HSE06 single point with band energies (46 atoms, 9 k-points, bands at 1 k-point): 2.6 min on 32 vCPUs (AMD EPYC).", "Our DFT code, r²SCAN single point with band energies (46 atoms, 36 k-points, bands at 4 k-points): 46 s on 4 vCPUs (AMD EPYC 9R45).", "Our DFT code, r²SCAN DFPT permittivity and Born charges with their ground state (46 atoms, 16 k-points): 35 min on 16 vCPUs (AMD EPYC).", "Our DFT code, r²SCAN DFPT Γ-point phonons with their ground state (46 atoms, 16 k-points): 11 h on 16 vCPUs (AMD EPYC).", "pydefect, finite-size charge corrections, 12 runs: 2 to 4 s each on 4 vCPUs, summing to 31 s.", "Its runs, timed or not, include those on the perfect crystal, and the semilocal search for the defect's structures."]}}